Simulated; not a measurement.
{"formula": "Cu2S", "space_group": "Pnma", "property": "relaxed structure and formation energy", "method": {"name": "r²SCAN", "program": "dft", "known_error": "On compounds other than oxides and halides in our tests, it missed measured formation enthalpies by 0.06 eV per atom and volumes by 1.6% on average. Its competing phases and elements may have used any of our builds. Put on one zero, their energies agreed within 0.13 meV per atom in nine of ten, but about one magnetic run in fifty ended in another state."}, "notes": ["A learned potential took the relaxation's first steps, and DFT finished it. No distortion of lower symmetry was looked for, except any that an order of spins or orbitals brings, so the crystal may be unstable against one.", "The hull is built from a list of measured and predicted phases of these elements, in the same method. Most of those were relaxed by a learned potential and then loosely by DFT, which in a few left the potential's cell as it was.", "In our tests the cohesive energies of 22 transition metals missed by 0.4 eV per atom on average, and a compound carries its elements' errors in proportion.", "A label such as Cu1 counts that element's sites, in the structure's order.", "The formation energy is relative to fcc Cu and orthorhombic S₈.", "r²SCAN puts Cu's and Ag's filled d levels too high, so such a compound's gap is typically 0.6 to 1.1 eV too narrow, and can close."], "caution": "Some of these results are doubtful; see the notes after them.", "structure": {"cell": {"a": 7.032, "b": 3.992, "c": 6.472}, "sites": [["Cu", "4c", 0.0327, 0.25, 0.137], ["Cu", "4c", 0.2146, 0.25, 0.7759], ["S", "4c", 0.2221, 0.25, 0.42]], "relaxed_in": "r²SCAN", "before_relaxation": {"source": "a calculated one from the Open Quantum Materials Database", "space_group": "Pnma", "cell": {"a": 7.146, "b": 4.028, "c": 6.486}, "sites": [["Cu", "4c", 0.0287, 0.25, 0.147], ["Cu", "4c", 0.2176, 0.25, 0.7792], ["S", "4c", 0.2243, 0.25, 0.4214]]}}, "values": {"formation_energy_eV_per_atom": -0.192, "energy_above_hull_meV_per_atom": 31, "cohesive_energy_eV_per_atom": 3.77, "band_gap_eV": 0.12, "gap_is_direct": false, "least_direct_gap_eV": 0.83, "density_g_per_cm3": 5.82, "volume_Å3_per_atom": 15.14, "magnetic_order": "none", "dimensions_of_bonding": 3, "is_polar": false, "nearest_neighbours_Å": {"Cu–S": 2.22}, "neighbours": {"Cu1": "2 S at 2.22 and 2.26 Å (136° apart) and 7 Cu (1 at 2.66, 4 at 2.71 and 2 at 2.82 Å) [2 more S at 2.99 Å]", "Cu2": "3 S (2 at 2.25 and 1 at 2.30 Å) and 5 Cu (1 at 2.66, 2 at 2.71 and 2 at 2.82 Å)", "S": "5 Cu at 2.22 to 2.30 Å"}, "lowest_mixture_of_other_formulas": [{"formula": "Cu3S2", "space_group": "P-42_1m", "share_of_atoms": 0.833, "formation_energy_eV_per_atom": -0.267, "structure_is_by_analogy": true}, {"formula": "Cu", "share_of_atoms": 0.167}], "energy_above_that_mixture_meV_per_atom": 31}, "measured": ["Measured on Cu2S (γ): band gap 1.21 eV (300 K, bulk sample, transmission and reflection).", "Measured on Cu2S (chalcocite, P21/c): band gap 1.2 eV (direct).", "Measured on Cu2S (P21/c): band gap 1.2 eV (p-type).", "Measured on Cu2S (phase not stated): cohesive energy 3.55 eV per atom (heats of formation).", "Measured on Cu2S (orthorhombic): density 5.6 g/cm³ (298 K).", "Measured on Cu2S (chalcocite, P21/c): density 5.65 g/cm³ (298 K).", "Measured on Cu2S (chalcocite, P21/c): formation enthalpy -79.5 kJ/mol (298 K).", "Measured on Cu2S (chalcocite, P21/c): formation enthalpy -80 kJ/mol (298 K).", "Measured on Cu2S (α): formation enthalpy -81.3 kJ/mol (298.15 K).", "Measured on Cu2S (γ (chalcocite), P21/c): smallest direct gap 1.7 eV (film, 300 K, transmission and reflection).", "Measured on Cu2S (monoclinic low chalcocite, P21/c): smallest direct gap 1.47 eV (nanostructure, film, UV-visible reflectance).", "Measured on Cu2S (P43212): volume 15.02 Å³/atom (diffraction)."], "notes_on_the_results": {"notes": ["With a gap as narrow as this crystal's, r²SCAN can put the wrong valley lowest, as it does in Ge.", "Through its 2 S, Cu1 shares corners with 8 Cu (Cu–S–Cu 75 to 143°). Through its 3 S, Cu2 shares corners with 12 Cu (Cu–S–Cu 75 to 143°).", "Another structure of this formula, one from the Materials Project in space group P2_1/c, lies 12 meV per atom below the crystal. That structure has a formation energy of −0.204 eV per atom and 14.8 Å³ per atom, and is listed with 144 atoms in its primitive cell. On its own mesh of k-points, that structure's gap is 0.6 eV in r²SCAN (a full calculation, which looks between those k-points, may find it up to 1 eV narrower, or closed).", "Another structure of this formula, one from the Materials Project in space group P4_32_12, lies 6 meV per atom below the crystal.", "No moments survive from a start with parallel spins.", "The band gap is indirect, from Γ to a point near k = (0, 0.39, 0). The least direct gap lies at a point near k = (0, 0.39, 0). Here k is in the reciprocal axes of the conventional cell."]}, "run_times": {"relaxation_and_ground_state": ["The learned potential PET-MAD, first guess at the structure, which DFT may not use (12 atoms): 17 s on 4 vCPUs (AMD EPYC).", "r²SCAN single point, 5 runs (12 atoms): from 10 s (72 k-points, light settings) to 30 s (256 k-points) on 4 vCPUs, summing to 91 s.", "r²SCAN relaxation (12 atoms, 108 k-points, 6 steps): 25 s on 4 vCPUs (Intel Xeon).", "r²SCAN single point with band energies (12 atoms, 128 k-points, bands at 138 k-points): 7 s on 16 vCPUs (AMD EPYC).", "r²SCAN single point with band energies (12 atoms, 128 k-points, bands at 12 k-points): 11 s on 4 vCPUs (Intel Xeon).", "Together these used 11 vCPU-minutes."]}}